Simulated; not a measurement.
{"formula": "Ba2Cu3AmO6", "space_group": "P4/mmm", "property": "altermagnetism and spin splitting", "method": {"name": "r²SCAN+U (U = 3 eV on Cu)", "program": "dft", "known_error": "Its classing of a given order agreed with a second analysis for all 137 antiferromagnets in our tests, so it is as sure as the calculated order and structure."}, "notes": ["These values belong to the calculated collinear order, which may well not be the real one, and another order would have others.", "The values leave out spin–orbit coupling.", "The remaining notes are on the crystal's structure and ground state.", "Nearly all the compounds of Am from which the hull is built are copies of like elements' compounds, so a missing competing phase is likelier than usual.", "A partly filled 5f shell has several states in r²SCAN, and a calculation can end in one that is up to 0.1 eV per atom above the lowest, with another gap and another ranking of the magnetic orders. In our tests against measurement, r²SCAN bound trivalent americium too weakly, by about 0.8 eV for each Am atom, and tetravalent by 0.4. So it can make americium divalent where it really isn't.", "The moments on americium are the spins alone, without the orbital moment. In trivalent americium, the usual kind, the orbital moment cancels the spin, so americium may really have no moment.", "r²SCAN puts the filled 5f levels of americium too high and the empty ones too low, so the real gap may be much wider than r²SCAN's, as it was by 1.5 to 2 eV in our tests of three dioxides.", "With spin–orbit coupling a gap in r²SCAN+U is usually too narrow, so it needn't be nearer the real one than the gap without.", "r²SCAN+U can choose the wrong magnetic order, or give one to a crystal that really has none."], "structure": {"cell": {"a": 3.889, "c": 11.89}, "sites": [["Ba", "2g", 0, 0, 0.1928], ["Cu", "1c", 0.5, 0.5, 0], ["Cu", "2h", 0.5, 0.5, 0.358], ["Am", "1b", 0, 0, 0.5], ["O", "2h", 0.5, 0.5, 0.1523], ["O", "4i", 0, 0.5, 0.3748]], "relaxed_in": "r²SCAN+U (U = 3 eV on Cu)", "starting_structure": "a guess, made by putting other elements into another crystal's structure, with its cell estimated from like compounds, by learned potentials and a fit to DFT's volumes"}, "values": {"is_altermagnet": false, "largest_spin_moment_within_a_sphere_μB": 5.43}, "ground_state": {"method": "r²SCAN+U", "program": "dft", "energy_above_hull_meV_per_atom": 35, "magnetic_order": "antiferromagnetic"}, "notes_on_the_results": {"notes": ["In the calculated order, spins are opposed in half of the Am–Cu2 pairs at 3.23 Å and in none of the Cu2–Cu2 pairs at 3.38 Å. An element's sites are numbered as they come in the structure. The real crystal's pattern can be another.", "It isn't an altermagnet, since a translation takes one spin's atoms to the other's, which makes the two spins' bands the same at every k-point. None of the orders that were searched is one."]}}